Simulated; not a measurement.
{"formula": "Sr2YbMoO6", "space_group": "P2_1/c", "property": "core-level shift in X-ray photoemission", "of": {"line": "Yb 4d", "reference": "fcc ytterbium, in space group 225"}, "method": {"name": "r²SCAN without a U or spin–orbit coupling, with a core electron taken out of one atom in a supercell of 40 atoms, and the valence electrons relaxed (ΔSCF). Our own script subtracts the reference crystal's result", "program": "VASP 6.6.1", "known_error": "We have set no line of Yb against a measurement, and it may miss by more than other elements' did. Our only tests on magnets were ten lines of Fe, Co, Ni, NiO, Co₃Sn₂S₂, CuBi₂O₄ and VN (to which r²SCAN gives moments), of which divalent Cu's lay 1.5 eV below the measured one, and the others from 0.7 below to 0.4 above, while in ionic oxides without moments most lines were about 1 eV too high."}, "notes": ["A real line of Yb is often split, since a hole can change the filling of the f shell or couple to it, and this gives only one energy for it.", "A positive shift is a higher binding energy than the reference's. The initial-state part is from the level's depth in the ground state, and the screening part is positive where the hole is screened less well than in the reference. Satellites, vibrations and surfaces are left out.", "The level's depth is from the crystal's own cell, and the screening part from two runs of the supercell with the same settings, with the hole and without. There the hole's atom is a species of its own, and the others may have softer PAW files.", "The reference was calculated at its structure as relaxed in r²SCAN.", "The remaining notes are on the crystal's structure and ground state.", "r²SCAN binds trivalent Yb too weakly, by about 0.6 eV for each Yb atom beyond its usual error, and divalent YbCl₂ by 0.4, in our tests against measurement. It also puts Yb's filled 4f levels too high, which narrows the gap of a compound of divalent Yb or closes it.", "Beside the open 4f shell of trivalent Ce, Eu or Yb, the gap in r²SCAN+U usually opens at the 4f levels, and was 4 to 8 times too narrow in our tests on five oxides.", "r²SCAN+U can choose the wrong magnetic order, or give one to a crystal that really has none."], "caution": "Some of these results are doubtful; see the notes after them.", "structure": {"cell": {"a": 5.761, "b": 5.788, "c": 9.974, "beta": 124.74}, "sites": [["Sr", "4e", 0.2569, 0.0343, 0.752], ["Yb", "2a", 0, 0, 0], ["Mo", "2d", 0.5, 0, 0.5], ["O", "4e", 0.1894, 0.0174, 0.2632], ["O", "4e", 0.2681, 0.694, 0.0354], ["O", "4e", 0.3421, 0.2229, 0.0401]], "relaxed_in": "r²SCAN+U (U = 2.7 eV on Mo)", "starting_structure": "a calculated one from the Open Quantum Materials Database"}, "values": {"binding_energy_shift_eV": null, "counted_from": "the Fermi level", "reference_counted_from": "the Fermi level"}, "ground_state": {"method": "r²SCAN+U", "program": "our DFT code", "energy_above_hull_meV_per_atom": 0, "magnetic_order": "ferrimagnetic"}, "notes_on_the_results": {"notes": ["Without any hole, VASP's electrons ended with other moments or a much narrower gap, and so not in the crystal's own state. These numbers are that other state's, and aren't counted as this crystal's values.", "Only the shift is given, since we have no measured line of the reference to set a scale.", "These are the figures that aren't counted. Yb: 2.68 eV higher than in fcc ytterbium: +1.47 from the level's depth in the ground state, and +1.21 from the screening of the hole.", "The spins were started in the crystal's ferrimagnetic order, but without its U. The reference, fcc ytterbium, is calculated with no moments allowed, so any shift includes what the moments themselves do. The calculated moment on Yb, if it is real, would split the line into a multiplet. That is left out, since the level is averaged over both spins, so a spectrum's tallest peak may lie elsewhere.", "With Yb's 4f electrons held in the core, the supercell has too few states at the Fermi level to take the hole's electron, so it is left charged, with no correction for that. The energies may be too low by up to about 1 eV.", "Its ground state has a gap, but any that it has in VASP's r²SCAN is too narrow to be told from none on this mesh, so it is treated as a metal.", "The f states of Yb are treated as ordinary bands, without spin–orbit coupling or a correction for their correlation. If they lie at the Fermi level, both the hole's screening and the energy, which is counted from there, are less sure than usual. This treatment puts Yb's 4f level so high that some semiconductors with Yb come out as metals. For the hole's screening alone, Yb is taken as divalent, with its 4f electrons held in the core.", "The remaining notes are on the crystal's structure and ground state.", "A further run with spin–orbit coupling ended with markedly other moments than the ground state's, which may or may not be the coupling's doing."]}, "run_times": {"this_property": ["VASP, r²SCAN ground state with its core levels, 2 runs: 32 s (1 atom, 18×18×18 k-mesh) and 4.7 h (20 atoms, 192 k-points, spin-polarised) on 16 vCPUs (AMD EPYC).", "VASP, r²SCAN ΔSCF core-level binding energy from a ground state and a core-hole run, 3 runs: from 4.0 min (27 atoms, 3×3×3 k-mesh) to 17 min (40 atoms, 45 k-points, spin-polarised) on 16 vCPUs, summing to 37 min.", "Together these used 86 vCPU-hours.", "Its runs, timed or not, include those on its reference."]}}